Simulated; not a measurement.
{"formula": "SrNi2RuGa4", "space_group": "R-3m", "property": "Mössbauer parameters", "of": {"nucleus": "99Ru"}, "method": {"name": "r²SCAN", "program": "dft", "known_error": "In our tests its isomer shifts missed 11 measured ones by 0.06 mm/s on average, of a range of 1.9."}, "notes": ["The parameters are for atoms at rest. Velocities are for the γ ray of 89.4 keV. The coupling is eQVzz, for the excited level's tabulated quadrupole moment Q of +231 mb (Stone, IAEA, INDC(NDS)-0833, 2021).", "The isomer shift is against Ru metal, from the density at the nucleus by a straight line that is fitted to the measured shifts of 11 sites. Four of those are complex ions, which we calculated in salts of our own choice. We haven't compared this nucleus's calculated couplings with measured ones."], "structure": {"cell": {"a": 4.081, "c": 28.325}, "sites": [["Sr", "3a", 0, 0, 0], ["Ni", "6c", 0, 0, 0.2258], ["Ru", "3b", 0, 0, 0.5], ["Ga", "6c", 0, 0, 0.1325], ["Ga", "6c", 0, 0, 0.4101]], "relaxed_in": "r²SCAN", "starting_structure": "a calculated one from the Alexandria database"}, "values": {"sites": {"Ru": {"isomer_shift_mm_per_s": -0.52, "quadrupole_coupling_mm_per_s": -0.15, "Vzz_1e21_V_per_m2": -1.92, "asymmetry": 0, "Vzz_axis": "along c (towards a neighbouring Ga)"}}}, "ground_state": {"method": "r²SCAN", "program": "dft", "energy_above_hull_meV_per_atom": 67, "magnetic_order": "none"}, "notes_on_the_results": {"notes": ["By Löwdin's projections, Ru's d orbitals hold 7.59 electrons, and dxy + dx²−y² − (dxz + dyz)/2 − dz² is +0.09, with z along the axis of Vzz. These counts move charge from anions to cations, so they compare only between sites with like neighbours, and to about 0.03 electron. A positive imbalance makes Vzz more positive, but uneven p orbitals, which aren't counted, often outweigh it."]}, "run_times": {"this_property": ["r²SCAN single point with electric field gradients, 2 runs (8 atoms): 10 s (1,728 k-points) and 17 s (3,267 k-points) on 16 vCPUs (AMD EPYC).", "r²SCAN single point (8 atoms, 722 k-points): 28 s on 4 vCPUs (AMD EPYC).", "Together these used 9.1 vCPU-minutes."]}}